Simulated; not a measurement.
{"formula": "Ca2TiPd3As4", "space_group": "P-4m2", "property": "magnetic ground state among collinear orders", "method": {"name": "r²SCAN", "program": "dft", "known_error": "On metals with no moment on V to Ni or in an f shell in our tests, it told rightly whether a magnet has a net moment or is an antiferromagnet in 4 of 7, gave moments to 7 of 18 that have no magnetic order, and made weak magnets' moments several times too large. Its competing phases and elements may have used any of our builds. Put on one zero, their energies agreed within 0.13 meV per atom in nine of ten, but about one magnetic run in fifty ended in another state."}, "notes": ["The moments are spins alone, and a site's is that within a sphere whose radius is about 0.4 of its atom's shortest bond.", "The polarisation is averaged over about 0.1 eV."], "caution": "Some of these results are doubtful; see the notes after them.", "structure": {"cell": {"a": 4.225, "c": 10.805}, "sites": [["Ca", "2g", 0, 0.5, 0.2639], ["Ti", "1a", 0, 0, 0], ["Pd", "1b", 0.5, 0.5, 0], ["Pd", "2g", 0, 0.5, 0.635], ["As", "1c", 0.5, 0.5, 0.5], ["As", "1d", 0, 0, 0.5], ["As", "2g", 0, 0.5, 0.8649]], "relaxed_in": "r²SCAN", "starting_structure": "a calculated one from the Alexandria database"}, "values": {"magnetic_order": "ferromagnetic", "kind_of_order_is_decided_in_this_method": false, "net_moment_μB_per_formula_unit": 0.21, "magnetisation_T": 0.013, "site_moments_μB": {"Ti": 0.21}, "spin_polarisation_at_fermi_level_percent": 45, "list_of_orders": [{"order": "spins opposed in all of the Ti–Ti pairs at 10.81 Å", "energy_meV_per_magnetic_atom": -0.2}, {"order": "parallel spins", "energy_meV_per_magnetic_atom": 0}, {"order": "no moments", "energy_meV_per_magnetic_atom": 7.4}]}, "ground_state": {"method": "r²SCAN", "program": "dft", "energy_above_hull_meV_per_atom": 70}, "notes_on_the_results": {"notes": ["By their coarse meshes of k-points, the list's energies can be several meV off.", "The magnetic order is undecided, since the lowest states are too close to rank with confidence. The values are for one of them. DFT often gives a metal weak moments that the real one lacks, so this one's may not be real.", "No state is clearly lower than this one, of those found from seven collinear starts. The list's distances and energies, per Ti, are from rougher runs with fewer k-points, on the structure relaxed from parallel spins. With the full k-points, and relaxed only where that promised a gain, the best other state lies 0.3 meV per Ti lower. That is so slight that parallel spins are shown by convention."]}}